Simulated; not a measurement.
{"formula": "Tl2ZnGeTe4", "space_group": "I-42m", "property": "refractive index and optical absorption", "method": {"name": "r²SCAN+rVV10 by independent particles, moved to HSE06's gap, without excitons, local fields, phonons or spin–orbit coupling", "program": "dft", "known_error": "In our tests on 54 crystals with direct gaps over 1.2 eV, it missed the refractive index measured below the gap by 3% on average, while Abbe numbers were about a quarter too high, and absorption near the edge was often only half the measured."}, "notes": ["If p, d or f levels of Tl and Te form a band edge, spin–orbit coupling mixes them, which can brighten a weak or forbidden transition, though not one that parity forbids, and can shrink the spread between polarisations.", "Coordinates of k are in the reciprocal axes of the conventional cell.", "The remaining notes are on the crystal's structure and ground state.", "The ground state's two gaps alone don't show whether spin–orbit coupling has inverted the bands."], "caution": "Some of these results are doubtful; see the notes after them.", "structure": {"cell": {"a": 8.446, "c": 6.826}, "sites": [["Tl", "4c", 0, 0.5, 0], ["Zn", "2a", 0, 0, 0], ["Ge", "2b", 0, 0, 0.5], ["Te", "8i", 0.1693, 0.1693, 0.2574]], "relaxed_in": "r²SCAN+rVV10", "starting_structure": "a calculated one, made by putting other elements into a structure from the Materials Project or the Crystallography Open Database and relaxing it with the learned potential PET-OMat"}, "values": {"refractive_index_at_long_wavelengths": 3.52, "electronic_permittivity": 12.4, "refractive_index_at_589_nm": 4.31, "refractive_index_at_589_nm_by_polarisation": {"across c": 3.94, "along c": 4.96}, "birefringence_at_long_wavelengths": 0.178, "birefringence_at_589_nm": 1.014, "abbe_number": null, "onset_of_direct_absorption_at_1_per_μm_eV": 1.17, "onset_above_band_gap_eV": 0.48, "onset_of_direct_absorption_at_10_per_μm_eV": 1.75, "direct_absorption_at_589_nm_per_μm": 20, "efficiency_of_an_ideal_solar_cell_0.5_μm_thick_by_direct_absorption_percent": 15.5}, "ground_state": {"method": "r²SCAN+rVV10", "program": "dft", "energy_above_hull_meV_per_atom": 0, "magnetic_order": "none"}, "notes_on_the_results": {"notes": ["Every transition is moved up by 0.20 eV, which makes the least direct gap 0.71 eV, as in HSE06. That is also its band gap, to within 0.02 eV.", "The transition across r²SCAN+rVV10's least direct gap, at a point near k = (0, 0, 0.82), is forbidden or nearly so: its Kane energy 2|p|²/m is under 0.01 eV. The first transition at that point whose mean Kane energy is 1 eV or more lies 0.88 eV higher.", "Direct absorption that is under 1 per μm, but can still matter in a thick piece, begins at the least direct gap of 0.71 eV.", "Some polarisation reaches 1 per μm at 1.14 eV, and at 1.48 eV all of them do, a spread of 0.34 eV. By axis, it is first reached at 1.14 eV across c and 1.48 eV along c.", "Up to 8 eV, the mean ε₂, smoothed by 0.1 eV, has a peak of 19 at 4.0 eV.", "Light of 589 nm lies above the direct gap, so the index there is the real part of a complex one, which we haven't tested and which can change fast with the wavelength. The mean index doesn't rise from 656 nm to 486, where it is 4.20 and 3.91, so it has no Abbe number.", "Sunlight (AM1.5G) offers 60.8 mA/cm² above the band gap of 0.70 eV, of which a film 500 nm thick on a mirror, with no reflection at its front, absorbs 41.0. With only the radiative loss of a perfect absorber with that gap, a film's efficiency would be 15.5%.", "Spin–orbit coupling, which is left out, narrows the least direct gap by 0.15 eV, and may move the onsets by as much.", "Spin–orbit coupling may invert these bands, which would make this spectrum's edge false.", "The onsets share the error of HSE06's gap. In our tests on 27 semiconductors to which it gave under 1 eV, HSE06 missed the measured gap by 0.2 eV on average.", "The remaining notes are on the crystal's structure and ground state.", "In r²SCAN+rVV10, a gap as narrow as this crystal's is often half the real one, or less."]}, "run_times": {"this_property": ["HSE06 single point with band energies (8 atoms, 4×4×4 k-mesh, bands at 5 k-points): 22 s on 16 vCPUs (Intel Xeon).", "r²SCAN+rVV10 single point with independent-particle optics (8 atoms, 5×5×5 k-mesh, 101 bands, k·p interpolation between the k-points): 28 s on 4 vCPUs (AMD EPYC).", "r²SCAN+rVV10 single point with independent-particle optics (8 atoms, 5×5×5 k-mesh, 1 k-point for the optics, 14 empty bands): 20 s on 4 vCPUs (AMD EPYC).", "Together these used 9.1 vCPU-minutes."]}}